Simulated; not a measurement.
{"formula": "CeOs4B4", "space_group": "P4_2/n", "property": "effective masses", "method": {"name": "r²SCAN without spin–orbit coupling or phonons, as the bare bands' conductivity masses, averaged over each edge's carriers at 300 K", "program": "The DFT code and BoltzTraP2 26.3.1", "known_error": "Our tests don't cover masses that fail their checks, or that are from a gap under 0.1 eV."}, "notes": ["Carrier masses, by BoltzTraP2 on the DFT code's bands in r²SCAN without spin–orbit coupling, whose gap is 0.06 eV. They are averaged over the carriers in all of a band edge's valleys at 300 K, with one relaxation time. The figures in these notes are only a guide, and aren't given as values.", "The remaining notes are on the crystal's structure and ground state.", "r²SCAN leaves the 4f electron of trivalent Ce at the Fermi level, which can make an insulator a metal. A partly filled 4f shell has several states in r²SCAN, and a calculation can end in one that is up to 0.1 eV per atom above the lowest.", "In our tests on intermetallic compounds and pnictides of trivalent Ce, HSE06 closed so narrow a gap in about half, and widened it in most others. So the gap in r²SCAN can be too wide as well as too narrow, and the crystal may be a metal.", "r²SCAN can choose the wrong magnetic order, or give one to a crystal that really has none."], "caution": "Some of these results are doubtful; see the notes after them.", "structure": {"origin_choice": 2, "cell": {"a": 7.551, "c": 3.998}, "sites": [["Ce", "2a", 0.25, 0.25, 0.25], ["Os", "8g", 0.1056, 0.6418, 0.1397], ["B", "8g", 0.0313, 0.9131, 0.1392]], "relaxed_in": "r²SCAN", "starting_structure": "a calculated one from the Materials Project"}, "values": {"electron_mass_mₑ": null, "hole_mass_mₑ": null}, "ground_state": {"method": "r²SCAN", "program": "dft", "energy_above_hull_meV_per_atom": 0, "magnetic_order": "antiferromagnetic"}, "notes_on_the_results": {"notes": ["Electrons: 1.85 mₑ in the ab plane and 0.33 along c, with a harmonic mean of 0.73. Their density-of-states mass, with all bands and valleys, is 0.94 mₑ. At the edge's own wavevector, the next band of its spin lies 0.06 eV higher. Among the states within 0.1 eV of the edge, that vertical distance falls to zero.", "Holes: 4.70 mₑ in the ab plane and 0.98 along c, with a harmonic mean of 2.07. Their density-of-states mass, with all bands and valleys, is 9.00 mₑ. At the edge's own wavevector, the next band of its spin lies 0.10 eV lower. Among the states within 0.1 eV of the edge, that vertical distance falls to zero.", "The magnetic cell is twice as large as the crystal's primitive cell. That folds the bands, so the next band can be the same one, brought from another wavevector.", "With a gap under 0.1 eV the masses are unsure, since a slight error in the levels could close it, or change a light mass greatly.", "The remaining notes are on the crystal's structure and ground state.", "DFT often gives a metal weak moments that the real one lacks, so this one's may not be real."]}, "run_times": {"this_property": ["r²SCAN single point with band energies, 8 runs (36 atoms, 256 k-points, spin-polarised): from 64 s (bands at 20 k-points) to 18 min (bands at 262 k-points) on 16 vCPUs (AMD EPYC), summing to 45 min.", "BoltzTraP2, band interpolation and Boltzmann transport (36 atoms, 26 bands, 645 irreducible k-points): 25 s on 4 vCPUs (AMD EPYC).", "Together these used 12 vCPU-hours."]}}